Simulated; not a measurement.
{"formula": "Ag4Se2F", "space_group": "Cmcm", "property": "plasma frequency and Fermi velocity", "method": {"name": "r²SCAN", "program": "The DFT code and BoltzTraP2 26.3.1", "known_error": "In our tests on 28 metals, its plasma frequencies missed the measured ones by 13% in the median and were mostly too high, most of all in the magnets Fe and FeSn, at 1.7 and 2.6 times the measured."}, "notes": ["BoltzTraP2 interpolated the bands from 408 irreducible k-points. The sums over the Fermi surface are at 300 K, without spin–orbit coupling. The plasma frequency is Drude's, unscreened. All electrons are taken to have one mean free path λ, which isn't calculated. Correlations that make electrons heavier are left out."], "caution": "Some of these results are doubtful; see the notes after them.", "structure": {"cell": {"a": 3.723, "b": 8.837, "c": 16.281}, "sites": [["Ag", "4a", 0, 0, 0], ["Ag", "4c", 0, 0.3906, 0.25], ["Ag", "8f", 0, 0.3336, 0.6467], ["Se", "8f", 0, 0.3728, 0.0916], ["F", "4c", 0, 0.1013, 0.25]], "relaxed_in": "r²SCAN", "starting_structure": "a calculated one from the Alexandria database"}, "values": {"plasma_frequency_eV": 3.03, "rms_fermi_velocity_1e5_m_per_s": 5.57, "resistivity_times_mean_free_path_1e-16_ohm_m2": 32.6, "lowest_plasma_frequency_eV": 0.62, "highest_plasma_frequency_eV": 5.01, "resistivity_times_mean_free_path_along_best_axis_1e-16_ohm_m2": 12.2, "resistivity_times_mean_free_path_along_worst_axis_1e-16_ohm_m2": 568}, "ground_state": {"method": "r²SCAN", "program": "dft", "energy_above_hull_meV_per_atom": 35, "magnetic_order": "none"}, "notes_on_the_results": {"notes": ["The plasma frequency is 5.01 eV along a, 1.43 along c and 0.62 along b, with a root mean square of 3.03. On their own k-mesh, these sums have 0.22 states per eV and atom at the Fermi level.", "The resistivity times λ is 12.2 × 10⁻¹⁶ Ω m² along a, 117 along c and 568 along b, with a harmonic mean of 32.6.", "Its free electrons move almost only along one direction. Such a metal often opens a gap by a Peierls distortion, which needs a larger cell or less symmetry than the relaxation allows."]}, "run_times": {"this_property": ["r²SCAN single point with band energies, 5 runs (14 atoms, 192 k-points): from 16 s (bands at 76 k-points) to 45 s (bands at 408 k-points) on 16 vCPUs (Intel Xeon), summing to 2.5 min.", "BoltzTraP2, band interpolation and Boltzmann transport, 3 runs (14 atoms, 6 bands): from 3 s (76 irreducible k-points) to 3 s (408 irreducible k-points) on 4 vCPUs (Intel Xeon), summing to 9 s.", "Together these used 41 vCPU-minutes."]}}